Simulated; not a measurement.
{"property": "capture of carriers at a defect's level", "host": "wurtzite GaN", "formula": "GaN", "space_group": "P6_3mc", "defect": "a vacancy of Ga next to an interstitial F", "symbol": "v_Ga–F_i", "level": "(-1/-2)", "series": ["Capture at the levels of v_Ga–F_i in wurtzite GaN", "Capture at the (-1/-2) level of v_Ga in wurtzite GaN, alone and with a neighbouring defect", "Capture at the (-1/-2) level of F_i in wurtzite GaN, alone and with a neighbouring defect"], "method": "Every value is calculated by DFT, and not measured, in our plane-wave PAW DFT code. Each is under its method's name: the screened hybrid HSE06; DD-r²SCAN, which is r²SCAN with a share of 1/ε∞ = 0.184 of unscreened exact exchange; the middle-range hybrid HISS; or plain r²SCAN, whose gap is too narrow. The cell has 156 sites, on r²SCAN's lattice, with one mean-value k-point and smooth cutoffs centred on 510 eV (HSE06 and HISS) and 570 eV (DD-r²SCAN and r²SCAN). Each charge's start came from a search of many sites, shapes and spins in r²SCAN and HSE06, on an earlier build. HSE06 relaxed those starts. To find two states that a downhill path joins, one charge's structure is then given the other charge and relaxed. Each method relaxed both states at those spins, and followed each along the line through the minima, with closed shells kept unpolarised. Lower electronic states were searched for at both minima's structures, and not at the other points. The points take a looser SCF tolerance than the default, which moved a test's energy by under 0.2 meV. Where the carrier leaves its orbital on the defect, the difference of the two curves is extended as a straight line. Levels have Kumagai and Oba's correction (Phys. Rev. B 89, 195205), and count from that method's own band edges. The ions beyond the cell are added, as a second vibration that a point charge displaces, to the relaxation energies, Huang–Rhys factors, light, barriers and cross-sections. Cross-sections follow Alkauskas, Yan and Van de Walle (Phys. Rev. B 90, 075202), on each method's anharmonic curves. All take HSE06's electron–phonon coupling with the bands within 26 meV of the edge, uncorrected for the cell's charge, and a point charge's Sommerfeld factor at HSE06's harmonic mean mass. That analysis is by our own code. There is no spin–orbit coupling, dispersion term, vibrational entropy or narrowing of the gap by vibrations.", "lab_check": {"result": "This kind missed most of the marks that were set before it was compared with measurements. Only its levels passed. The figures are HSE06's, mostly for Si, Ge and GaN, and no gate oxide or silicon nitride was checked.", "levels": "Passed in HSE06 and DD-r²SCAN, and missed in the other two. 55 of 57 were found, and missed by 0.13 eV on average (10% of the gap), and by up to 0.67. DD-r²SCAN's missed by 0.13, HISS's by 0.18 and r²SCAN's by 0.28. Differences within a host missed by 0.14 eV, which is 90% of their mean size, though those over 0.2 eV had the right sign in 93% of pairs. The only three in oxides (Ga₂O₃ and ZnO) were all about 0.4 eV too shallow (34 to 71% of their depth). HSE06's gaps of GaN and AlN are 8% too narrow, and the other hybrids' 5 to 16% too wide. Oxides' gaps may be further off.", "relaxation_energies": "Missed. 20 were too large by 0.17 eV on average (53% of the measured mean), as an offset and not a factor, and the other hybrids' were larger still. In GaN about 0.07 eV of that comes from how the measured ones are defined. Changes within a host were good to 28%, and those over 0.1 eV had the right sign in 96% of pairs. Ten phonon energies were 37% too low, largely as they leave out the ions beyond the cell.", "light": "Missed. All 16 energies were too low, by 0.45 eV on average (17%; DD-r²SCAN's missed by 12% and HISS's by 11%) and by up to 1.3 in ZnO, though changes over 0.2 eV within a host all had the right sign. Ten widths in GaN were within 11% on average, but their order was unreliable.", "cross_sections": "Missed badly. 30 of 44 got a value. The 16 that release under three times their relaxation energy were off by a median factor of 10, and by up to 10⁵. The other 14 were off by a median factor of about 6,000, and by up to 10¹⁰ or more, nearly all too low, as were all 7 at attractive centres.", "barriers": "Missed. The cross-sections' own had a value for only 11, which missed by 0.02 eV on average, or as much as their size. Of the 16 classical barriers on the curves, 8 were under 0.1 eV, and the rest were 0.12 to 2.3 eV. So a high barrier or a small cross-section here doesn't show that the real capture is slow."}, "known_error": "A random sample, of 69 levels of 25 defects, was repeated in HSE06 in a cell about twice as large, at one k-point. In gaps over 2 eV the levels moved by 0.3% of the gap on average, the relaxation energies by 1.5% of their mean and the barriers by 5% of theirs. In narrower gaps those were 1.3%, 7% and 27%, the last mostly in a few cases. Cross-sections typically moved under twofold, but at worst by over 10⁵ (in Ge). By the later, fuller set of those repeats, about one in nine distances between the minima, and one in seven Huang–Rhys factors, moved by 10% or more. Searching 26 crossings in all coordinates changed their barriers by about 20% of their mean, and lowered 5 by over 0.1 eV. In a small cell, VASP's HSE06 repeated 172 sums of the two relaxation energies to 0.3% of their mean in the wider gaps, and to 0.5% in the narrower. In one more it ended in another electronic state, and was 55% higher. A barrier that rests on an extended curve is rough. Searching 61 defects again, with three times the random moves, found a lower state at 7 of their 183 stable charges (4%).", "definitions": "Q is the mass-weighted distance along the straight line from the higher charge's minimum (x = 0) to the lower's (x = 1). A charge's relaxation energy is its energy at the other's structure above its own minimum. Its phonon energy is from the cell's curvature along Q about that minimum, and its Huang–Rhys factor counts the phonons in its relaxation. A barrier on the curves is the least classical energy at which the two states meet, with the carrier at its band's edge. Tunnelling or a crossing off the line can make a real activation energy far lower, and a repulsive centre's field adds to it. Marcus's is (released − λ)²/4λ, for the mean relaxation energy λ, where the two are within twofold. A capture is inverted if it releases more than the final charge's relaxation energy. Light's energies are vertical ones, between the level and that band's edge. They're given where they lie in the gap and both charges keep the carrier on the defect, and don't show that it glows. A width is at half height, for a Gaussian. It takes one vibration along the line for all those in the cell, and so is narrower than they would give wherever soft and stiff ones both take part. A cross-section is for direct capture by many phonons alone, into one final structure, and is the coefficient over √(3kT/m), with the density-of-states mass. It leaves out capture through excited or hydrogen-like states, other vibrations, Auger capture and light, so a real one can be far larger. The carrier is taken to be in its band, though many oxides trap holes by themselves. A host's atom between the sites, with an empty site beside it, has sometimes just swung aside by about 1 Å, with its bonds whole. A small v is a vacancy.", "notes_with_values_in_HSE06_unless_they_name_another_method": ["Some of these results are doubtful; see the notes after them."], "band_gap_eV": {"HSE06": 3.21, "DD-r²SCAN": 3.69, "HISS": 4.06, "r²SCAN": 2.36}, "level_above_valence_band_eV": {"HSE06": 1.96, "DD-r²SCAN": 2.27, "HISS": 2.41, "r²SCAN": 1.5}, "distance_between_the_minima_u½Å": {"HSE06": 1.98, "DD-r²SCAN": 2.04, "HISS": 1.98, "r²SCAN": 1.73}, "longest_move_of_an_atom_Å": {"HSE06": 0.23, "DD-r²SCAN": 0.25, "HISS": 0.23, "r²SCAN": 0.22}, "part_of_each_relaxation_energy_from_ions_beyond_the_cell_eV": 0.14, "states": [{"charge": -1, "net_spin_μB": 1, "structure_in_HSE06": "One F lies 0.81 Å from a 4-fold site of Ga, with 1 N at 1.43 Å.", "relaxation_energy_eV": {"HSE06": 0.57, "DD-r²SCAN": 0.64, "HISS": 0.74, "r²SCAN": 0.35}, "phonon_energy_meV": {"HSE06": 32, "DD-r²SCAN": 32, "HISS": 35, "r²SCAN": 27}, "Huang_Rhys_factor": {"HSE06": 15.0, "DD-r²SCAN": 17.0, "HISS": 18.0, "r²SCAN": 8.9}}, {"charge": -2, "net_spin_μB": 0, "structure_in_HSE06": "One F lies 0.82 Å from a 4-fold site of Ga, with 1 N at 1.43 Å.", "relaxation_energy_eV": {"HSE06": 0.67, "DD-r²SCAN": 0.7, "HISS": 0.76, "r²SCAN": 0.5}, "phonon_energy_meV": {"HSE06": 34, "DD-r²SCAN": 34, "HISS": 37, "r²SCAN": 33}, "Huang_Rhys_factor": {"HSE06": 17.0, "DD-r²SCAN": 18.0, "HISS": 18.0, "r²SCAN": 13.0}}], "electron_capture": {"reaction": "v_Ga–F_i(-1) + e⁻ → v_Ga–F_i(-2)", "centre": "repulsive", "energy_released_eV": {"HSE06": 1.25, "DD-r²SCAN": 1.42, "HISS": 1.65, "r²SCAN": 0.86}, "barrier_on_the_curves_eV": {"r²SCAN": 0.06}, "Marcus's_barrier_eV": {"HSE06": 0.16, "DD-r²SCAN": 0.21, "HISS": 0.27, "r²SCAN": 0.11}, "emitted_light_eV": {"HSE06": 0.58, "DD-r²SCAN": 0.72, "HISS": 0.88, "r²SCAN": 0.36}, "its_width_at_0_K_eV": {"HSE06": 0.41, "DD-r²SCAN": 0.41, "HISS": 0.44}, "absorbed_light_that_frees_the_carrier_eV": {"HSE06": 1.83, "DD-r²SCAN": 2.06, "HISS": 2.38, "r²SCAN": 1.21}, "direct_multiphonon_cross_section_at_300_K_cm²": {"HSE06": 6.8e-19, "DD-r²SCAN": 1.8e-19, "HISS": 4.7e-20, "r²SCAN": 2.7e-18}, "its_range_among_the_hybrids_in_decades": 1.2, "in_HSE06": {"coupling_eV_per_u½Å": 0.031, "coupling_taken_at": "v_Ga–F_i(-1)", "Sommerfeld_factor_at_300_K": 0.034, "coefficient_at_300_K_cm³_per_s": 1.8e-11, "cross_section_cm²": {"150 K": 9.7e-20, "450 K": 2.2e-18}, "its_activation_energy_near_300_K_eV": 0.08}}, "hole_capture": {"reaction": "v_Ga–F_i(-2) + h⁺ → v_Ga–F_i(-1)", "centre": "attractive", "energy_released_eV": {"HSE06": 1.96, "DD-r²SCAN": 2.27, "HISS": 2.41, "r²SCAN": 1.5}, "barrier_rests_on_an_extended_curve_in": "HSE06, DD-r²SCAN, HISS and r²SCAN", "barrier_on_the_curves_eV": {"HSE06": "0.8 to 1.6, by where the extension begins"}, "Marcus's_barrier_eV": {"HSE06": 0.72, "DD-r²SCAN": 0.96, "HISS": 0.92, "r²SCAN": 0.68}, "emitted_light_eV": {"HSE06": 1.39, "DD-r²SCAN": 1.63, "HISS": 1.68, "r²SCAN": 1.16}, "its_width_at_0_K_eV": {"DD-r²SCAN": 0.37, "HISS": 0.43, "r²SCAN": 0.29}, "absorbed_light_that_frees_the_carrier_eV": {"HSE06": 2.63, "DD-r²SCAN": 2.97, "HISS": 3.18, "r²SCAN": 2.01}, "doubts_on_the_cross_section": "An attractive centre often captures much faster through its hydrogen-like states.", "direct_multiphonon_cross_section_at_300_K_cm²": {"DD-r²SCAN": 3.5e-23, "HISS": 3.6e-22, "r²SCAN": 6e-21}, "its_range_among_the_hybrids_in_decades": 1.0, "in_HSE06": {"coupling_eV_per_u½Å": 0.022, "coupling_taken_at": "v_Ga–F_i(-1)", "Sommerfeld_factor_at_300_K": 23.0}}, "agreement_between_methods": {"the_level_lies": {"in the gap's upper half": "HSE06, DD-r²SCAN, HISS and r²SCAN"}, "the_lower_barrier_on_the_curves_is": {"the electron's": "DD-r²SCAN, HISS and r²SCAN"}, "the_electron's_capture_is": {"inverted": "HSE06, DD-r²SCAN, HISS and r²SCAN"}, "the_hole's_capture_is": {"inverted": "HSE06, DD-r²SCAN, HISS and r²SCAN"}, "range_of_λ_among_the_hybrids_as_percent_of_its_mean": 19}, "atoms_in_HSE06": {"orbital_that_takes_the_carrier": "By Löwdin's projections at x = 0.5 and one k-point, which can make like atoms differ, it has 69% on N2 (mostly p), and 3% on the half of the atoms that is furthest from the defect.", "bonds_and_near_distances_that_change_most_Å_from_-1_to_-2": ["Ga2–N2 1.927 → 1.842", "Ga1–N2 1.917 → 1.837", "N2–Ga3 1.915 → 1.836", "N4–Ga2 1.928 → 1.971", "Ga1–N5 1.940 → 1.975", "N6–Ga3 1.927 → 1.961"], "columns": "atom | place at x = 0, in Å from the defect's middle | move to x = 1, in Å | moments at x = 0 and 1, in μB | Bader charges likewise", "nearest_atoms": ["F1 | 0.00 0.00 0.00 | 0.16 0.13 0.11 | 0.02 0.00 | -0.41 -0.41", "N1 | 1.25 -0.53 -0.46 | 0.05 0.01 0.01 | 0.00 0.00 | -0.84 -0.85", "N2 | -2.41 -0.53 -0.47 | 0.05 0.03 0.03 | 0.75 0.00 | -1.20 -1.66", "N3 | -0.55 2.58 -0.43 | 0.01 0.05 -0.01 | 0.02 0.00 | -1.65 -1.66", "N4 | -0.52 0.54 -2.95 | -0.01 0.00 0.00 | 0.01 0.00 | -1.67 -1.67", "Ga1 | -2.12 -2.25 0.31 | -0.02 0.08 -0.04 | 0.02 0.00 | 1.70 1.69", "Ga2 | -2.12 -0.37 -2.37 | -0.02 -0.01 0.10 | 0.03 0.00 | 1.70 1.69", "N5 | -0.53 -3.14 -0.36 | -0.01 0.00 0.00 | 0.00 0.00 | -1.69 -1.69", "Ga3 | -3.76 0.59 0.31 | 0.06 -0.06 -0.04 | 0.03 0.00 | 1.70 1.69", "N6 | -3.73 2.39 -0.36 | 0.00 -0.01 0.00 | 0.00 0.00 | -1.69 -1.69"]}, "curves_in_HSE06": {"columns": "x | Q in u½Å | the cell's energy in eV above its own minimum, of v_Ga–F_i(-1) | of v_Ga–F_i(-2). Brackets mark a point that the curve leaves out, as one charge's electrons are changing their state there or before it, and a dash one that wasn't obtained.", "points": ["-2.32 | -4.59 | 2.589 | 4.861", "-1.70 | -3.36 | 1.397 | 3.404", "-1.11 | -2.20 | 0.600 | 2.185", "-0.54 | -1.08 | 0.143 | 1.212", "0.00 | 0.00 | 0.000 | 0.525", "0.25 | 0.50 | 0.030 | 0.300", "0.50 | 0.99 | 0.118 | 0.135", "0.75 | 1.49 | 0.257 | 0.034", "1.00 | 1.98 | (0.431) | 0.000", "1.51 | 2.99 | (0.623) | 0.148", "2.02 | 3.99 | – | 0.612", "2.52 | 4.99 | – | 1.413", "3.03 | 6.01 | – | 2.614"]}, "host_crystal": {"primitive_cell_Å": ["3.1839 0.0000 0.0000", "-1.5920 2.7574 0.0000", "0.0000 0.0000 5.1846"], "supercell_matrix": [[3, -1, 1], [-2, -3, 2], [1, -2, -2]], "nearest_image_Å": 12.6, "means_over_directions_in_r²SCAN": {"optical_permittivity": 5.43, "static_permittivity": 9.95, "mean_longitudinal_optical_phonon_meV": 91}, "masses_of_one_band_and_valley_in_HSE06": {"electron": {"density_of_states": 0.2, "harmonic_mean": 0.2}, "hole": {"density_of_states": 1.4, "harmonic_mean": 0.51}}}, "notes_on_the_results": {"notes_with_values_in_HSE06_unless_they_name_another_method": ["In r²SCAN the search's lowest v_Ga–F_i(-1) had a net spin of 3 μB, but that method's values here are at HSE06's spin.", "In HSE06 the range of the hole's barrier includes an extension from a point at which two orbitals seem to mix, which tends to be too high.", "In HSE06 the carrier changes its orbital on the defect between the minima. The curves keep to one orbital, so barriers beyond that change are less sure."]}, "run_times": ["HSE06 relaxation and search for lower electronic states in our DFT code, 3 runs (156 atoms): 21 to 22 s each on one H100.", "HSE06 in our DFT code: both charges' relaxations, the points of both curves, and the searches for lower electronic states (156 atoms): 180 s on one H100.", "HSE06 relaxation of the perfect supercell, and band edges in the primitive cell, in our DFT code (156 atoms): 16 s on one H200.", "HSE06 electron–phonon couplings with the band edges in our DFT code (156 atoms): 149 s on one H100.", "DD-r²SCAN in our DFT code: both charges' relaxations, the points of both curves, and the searches for lower electronic states (156 atoms): 296 s on one H100.", "DD-r²SCAN relaxation of the perfect supercell, and band edges in the primitive cell, in our DFT code (156 atoms): 23 s on one H200.", "HISS in our DFT code: both charges' relaxations, the points of both curves, and the searches for lower electronic states (156 atoms): 234 s on one H100.", "HISS relaxation of the perfect supercell, and band edges in the primitive cell, in our DFT code (156 atoms): 27 s on one H200.", "r²SCAN in our DFT code: both charges' relaxations, the points of both curves, and the searches for lower electronic states (156 atoms): 891 s on 32 vCPUs (AMD EPYC 9755).", "r²SCAN relaxation of the perfect supercell, and band edges in the primitive cell, in our DFT code (156 atoms): 24 s on 32 vCPUs (AMD EPYC)."]}